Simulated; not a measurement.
{"formula": "La8P3OTe4", "space_group": "R-3m", "property": "electric field gradients and quadrupole couplings", "method": {"name": "r²SCAN+rVV10", "program": "dft", "known_error": "In our tests on 74 crystals, 83 quadrupole couplings of various elements lay typically 10% from the measured ones, and within 25% four times in five, though small ones can be far off."}, "notes": ["The gradients are for atoms at rest. Vzz is the tensor's principal value of largest size. A coupling is the size of eQVzz/h, for the isotope's tabulated quadrupole moment Q (Stone, IAEA, INDC(NDS)-0833, 2021). A site's number counts its element's sites in the structure's order.", "Spin–orbit coupling is left out, which can move the gradients at and beside Te. In our tests it moved some heavy elements' by next to nothing, and Bi's in Bi₂Se₃ by over half."], "caution": "Some of these results are doubtful; see the notes after them.", "values": {"sites": {"La1": {"Vzz_1e21_V_per_m2": 1.06, "asymmetry": 0.0, "Vzz_axis": "along c", "isotope": "139La", "quadrupole_coupling_size_MHz": 5.27, "highest_NQR_line_MHz": 1.13}, "La2": {"Vzz_1e21_V_per_m2": 9.62, "asymmetry": 0.08, "Vzz_axis": "towards a neighbouring O", "isotope": "139La", "quadrupole_coupling_size_MHz": 47.9, "highest_NQR_line_MHz": 10.3}, "P": {"Vzz_1e21_V_per_m2": -0.56, "asymmetry": 0.54}, "O": {"Vzz_1e21_V_per_m2": 0.11, "asymmetry": 0.0, "isotope": "17O", "quadrupole_coupling_size_MHz": 0.07, "highest_NQR_line_MHz": 0.021}, "Te1": {"Vzz_1e21_V_per_m2": 2.67, "asymmetry": 0.0}, "Te2": {"Vzz_1e21_V_per_m2": 5.11, "asymmetry": 0.05}}}, "structure": {"cell": {"a": 8.523, "c": 22.153}, "sites": [["La", "6c", 0, 0, 0.2387], ["La", "18h", 0.16, 0.84, 0.5688], ["P", "9d", 0.5, 0, 0.5], ["O", "3b", 0, 0, 0.5], ["Te", "3a", 0, 0, 0], ["Te", "9e", 0.5, 0, 0]], "relaxed_in": "r²SCAN+rVV10", "starting_structure": "a calculated one from the Alexandria database"}, "ground_state": {"method": "r²SCAN+rVV10", "program": "dft", "energy_above_hull_meV_per_atom": 96, "magnetic_order": "none"}, "notes_on_the_results": {"notes": ["At P, O, Te1 and Te2, a coarser mesh of k-points may change the gradient by up to a quarter, or by 0.04 × 10²¹ V/m² where it is small."]}, "run_times": {"this_property": ["r²SCAN+rVV10 single point with electric field gradients, 2 runs (16 atoms): 19 s (6×6×6 k-mesh) and 32 s (432 k-points) on 16 vCPUs (Intel Xeon)."]}}